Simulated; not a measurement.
{"formula": "YSc2ZrS4", "space_group": "P2/m", "property": "optical response and colour of a metal", "method": {"name": "r²SCAN", "program": "dft", "known_error": "In our tests on 21 metals, its reflectance near 633 nm missed the measured one by 4 percentage points in the median, but by 19 to 28 in copper, TiN and AuAl₂, and in an earlier test by 38 in VN."}, "notes": ["The spectrum is that of independent particles, without local fields or spin–orbit coupling. The free electrons' damping isn't calculated, but taken as 0.1 eV. The transitions between bands are smeared by 0.1 eV, and their lifetimes, which would smooth peaks and dips, are left out.", "A reflectance is a flat surface's at normal incidence, and the colour is that of its mirror reflection in daylight. They and ε are means over polarisations. The film is free-standing and has that mean ε, and the sunlight is AM1.5G. The sphere is far smaller than the wavelength, and a value for a range is a mean over photon energy.", "The lowest plasmon is taken as the first energy at which ε₁ rises through zero with an ε₂ under 2, or under 5 if that zero is sharp. The strongest peak of energy loss can lie far higher."], "values": {"unscreened_plasma_energy_of_free_electrons_eV": 5.8, "least_unscreened_plasma_energy_over_polarisations_eV": 5.36, "polarisation_of_plasmon_and_onset": "in the direction in which the crystal conducts best", "lowest_plasmon_eV": 3.16, "interband_onset_eV": null, "width_of_clear_window_above_plasmon_eV": 0.0, "reflectance_percent": {"450 nm": 48, "550 nm": 74, "633 nm": 82, "650 nm": 84}, "permittivity_at_633_nm": {"ε1": -8.9, "ε2": 3.0}, "interband_ε2": {"0.5 eV": 89, "0.75 eV": 22, "1 eV": 9.9, "1.25 eV": 5.9, "1.5 eV": 3.9, "2 eV": 2.6, "3 eV": 1.7, "5 eV": 4.0}, "plasmonic_quality_−ε1/ε2_at_633_nm": 2.9, "colour_CIELAB": {"L*": 89, "a*": -2, "b*": 23, "C*": 23}, "sunlight_absorbed_by_an_opaque_piece_percent": 22, "daylight_through_a_10_nm_film_percent": 68, "width_of_hyperbolic_range_eV": 0.0, "absorption_of_a_small_sphere_in_water_um2_per_um3": {"400 to 700 nm": 63, "700 to 1350 nm": 2.5}, "mean_interband_ε2_from_800_to_2500_nm": 18}, "structure": {"cell": {"a": 6.449, "b": 3.731, "c": 6.528, "beta": 109.27}, "sites": [["Y", "1a", 0, 0, 0], ["Sc", "1f", 0, 0.5, 0.5], ["Sc", "1g", 0.5, 0, 0.5], ["Zr", "1e", 0.5, 0.5, 0], ["S", "2m", 0.252, 0, 0.7403], ["S", "2n", 0.2595, 0.5, 0.2638]], "relaxed_in": "r²SCAN", "starting_structure": "a calculated one from the Alexandria database"}, "ground_state": {"method": "r²SCAN", "program": "dft", "energy_above_hull_meV_per_atom": 94, "magnetic_order": "none"}, "notes_on_the_results": {"notes": ["The free electrons' plasma energy is 5.80 eV (6.3 along b, 5.7 at 17° from c and 5.4 at 36° from a). The plasmon is given for light polarised in the direction in which the crystal conducts best. With the transitions between bands, the lowest plasmon lies at 3.16 eV, where that polarisation's ε₁ rises through zero and ε₂, with the free electrons' part, is 1.6.", "Up to 8 eV, the mean ε₂ of the transitions between bands has a local peak of 7.7 at 6.0 eV. For light polarised in the direction in which the crystal conducts best, the ε₂ of the transitions between bands is already over 1 at 0.3 eV, the lowest energy that is looked at, so no onset is given. But it falls under 1 higher up. Counting only energies below 5 eV, it stays there longest from 3.45 eV, and that stretch ends at 3.68 eV. It is over 1 at the plasmon, so no clear window, in which it would stay under 1, opens there.", "At 633 nm, depending on the polarisation, the reflectance runs from 81 to 83%, a contrast of 2 points.", "Between 0.5 and 5 eV, a small sphere of it in water absorbs with its most prominent peak at 2.52 eV, where its cross-section for each volume is 120 μm² per μm³ and ε is −3.4 + 2.0i for the polarisation that absorbs most. The sphere's plasmon needs ε₁ near −3.5 and a small ε₂.", "From 3.14 eV to 3.23 eV, ε₁ is negative for one polarisation and positive for another. But to count as hyperbolic it has to be larger in size than ε₂ in both, and no such range is 0.05 eV wide. Within that stretch it comes nearest at 3.18 eV, where ε is −0.24 + 1.8i at 10° from a and 0.18 + 1.4i at 29° from c."]}, "run_times": {"this_property": ["r²SCAN single point with independent-particle optics (8 atoms, 384 k-points, 192-point k-mesh for the optics, 100 bands, k·p interpolation between the k-points): 1.9 min on 4 vCPUs (Intel Xeon)."]}}